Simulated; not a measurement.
{"formula": "LaCrRuP2", "space_group": "I-4m2", "property": "Bader charges", "method": {"name": "r²SCAN, with Bader's analysis of the density", "program": "our DFT code", "known_error": "In our tests on over 100 crystals, our DFT code's and VASP's mean charges of an element differed by 0.01 e in the median, and by about 0.3 e at most, in perchlorates, where our DFT code's match a calculation with all the electrons."}, "notes": ["A Bader charge is not an oxidation state: in a salt it's usually smaller, and in an alloy it also counts how the atoms share the space.", "Our own script averages the atoms' charges, and gives any maximum of the density on a bond between two like atoms of a non-metal or metalloid to those atoms.", "Electrons between the atoms, as in an electride, count as an atom's unless the density has a maximum there.", "The remaining notes are on the crystal's structure and ground state.", "r²SCAN puts the magnetic metals Cr, Fe and Co too low in energy beside many of their compounds, so one that has been made can seem unstable, most of all where that element is among its competing phases.", "r²SCAN can give a metal moments that are too large, or that the real one lacks, and can choose the wrong order."], "values": {"mean_charges_e": {"La": 1.55, "Cr": 0.86, "Ru": -0.33, "P": -1.04}, "mean_basin_volumes_Å3": {"La": 21.6, "Cr": 10.8, "Ru": 17.3, "P": 19.5}}, "structure": {"cell": {"a": 3.955, "c": 11.35}, "sites": [["La", "2a", 0, 0, 0], ["Cr", "2c", 0, 0.5, 0.25], ["Ru", "2d", 0, 0.5, 0.75], ["P", "4e", 0, 0, 0.3609]], "relaxed_in": "r²SCAN", "starting_structure": "a calculated one from the Alexandria database"}, "ground_state": {"method": "r²SCAN", "program": "our DFT code", "energy_above_hull_meV_per_atom": 57, "magnetic_order": "antiferromagnetic"}, "run_times": {"this_property": ["Our DFT code, r²SCAN single point with Bader charges (10 atoms, 486 k-points, spin-polarised): 69 s on 4 vCPUs (AMD EPYC)."]}}